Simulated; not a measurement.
{"formula": "Rb2KInSb2", "space_group": "Ibam", "property": "orbital make-up of the electronic states", "method": {"name": "r²SCAN+rVV10, with Löwdin's projections of the states", "program": "our DFT code", "known_error": "In our tests on 61 crystals, our DFT code and VASP agreed within 0.05 eV on a centre and 1 point on a share nine times in ten, but another choice of orbitals often changes a share by 10 to 60% of itself, and typically moves a centre by 0.1 eV, or by 0.3 for an early metal's d and 0.7 for a metal's p."}, "notes": ["Our DFT code projects the states on free atoms' orbitals, made orthogonal by Löwdin's method, and our own script averages over energy, so counts and shares are approximate.", "A shell's centre is the mean energy of the middle 80% of its filled states, over all its element's atoms, and its marks are the means around their 10% and 90% points. Its count includes its share of the bonds, so a formally empty shell has one too.", "Energies are from the valence-band top, and states are counted down to −17 eV. A shell may have gaps between its marks, so its centre is a mean and needn't be a level. Weight in a distant band can pull a mark far out, and the centre too.", "The shares of the highest filled and the lowest empty state are means over any states that are degenerate with them. Those within 0.3 eV can differ, since a flatter band nearby can outweigh that state.", "The rest of the states lies in shells that aren't named, such as most elements' outer s, or in no orbital, as between the atoms. At the lowest empty state it is so large that the named shells are a poor description. Most metals' empty p shells aren't projected on, so their neighbours' counts and shares take in part of that weight.", "These states are calculated without spin–orbit coupling, which would split In 5p, Rb 4p and Sb 5p.", "The remaining notes are on the crystal's structure and ground state.", "Without spin–orbit coupling, a narrow gap in r²SCAN+rVV10 of a compound of Sb, Te, Hg or Tl can be too wide as well as too narrow.", "With spin–orbit coupling a gap in r²SCAN+rVV10 is usually too narrow, so it needn't be nearer the real one than the gap without."], "structure": {"cell": {"a": 7.94, "b": 16.108, "c": 7.497}, "sites": [["Rb", "8j", 0.2389, 0.3284, 0], ["K", "4a", 0, 0, 0.25], ["In", "4b", 0.5, 0, 0.25], ["Sb", "8j", 0.1971, 0.5998, 0]], "relaxed_in": "r²SCAN+rVV10", "starting_structure": "a calculated one from the Open Quantum Materials Database"}, "values": {"filled_shells": {"Rb 4p": {"electrons_per_atom": 6.0, "centre_eV": -12.04, "lower_mark_eV": -12.1, "upper_mark_eV": -12.0}, "K 3p": {"electrons_per_atom": 6.0, "centre_eV": -14.53, "lower_mark_eV": -14.7, "upper_mark_eV": -14.4}, "In 5s": {"electrons_per_atom": 1.2, "centre_eV": -5.19, "lower_mark_eV": -9.0, "upper_mark_eV": -4.0}, "In 5p": {"electrons_per_atom": 1.9, "centre_eV": null, "lower_mark_eV": null, "upper_mark_eV": -0.9}, "Sb 5s": {"electrons_per_atom": 1.7, "centre_eV": -8.05, "lower_mark_eV": -9.0, "upper_mark_eV": -5.2}, "Sb 5p": {"electrons_per_atom": 4.2, "centre_eV": -1.0, "lower_mark_eV": -3.3, "upper_mark_eV": -0.2}}, "shares_within_0.3_eV_of_the_valence_band_top_percent": {"Sb 5p": 92, "In 5p": 1, "the rest": 7}, "shares_within_0.3_eV_of_the_conduction_band_bottom_percent": {"Sb 5p": 31, "In 5s": 29, "In 5p": 3, "Sb 5s": 2, "the rest": 35}, "shares_of_the_highest_filled_state_percent": {"Sb 5p": 96, "the rest": 4}, "shares_of_the_lowest_empty_state_percent": {"Sb 5s": 29, "Sb 5p": 7, "In 5s": 5, "the rest": 59}}, "ground_state": {"method": "r²SCAN+rVV10", "program": "our DFT code", "energy_above_hull_meV_per_atom": 0, "magnetic_order": "none"}, "notes_on_the_results": {"notes": ["Part of In 5p lies far down, among the s bands, which pull its lower mark down to −8.5 eV, and can pull its centre too, which comes out at −3.21 eV, so neither is given as a value.", "The highest energy at which Rb 4p holds most of the states is −11.90 eV, and the next band begins 2.60 eV above that. The highest energy at which K 3p holds most of the states is −14.35 eV, and the next band begins 2.20 eV above that."]}, "run_times": {"this_property": ["Our DFT code, r²SCAN+rVV10 single point with density of states (12 atoms, 4×4×4 k-mesh, 8×8×8 k-mesh for the density of states): 35 s on 16 vCPUs (Intel Xeon)."]}}